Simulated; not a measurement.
{"formula": "BaAlF6", "space_group": "Fm-3m", "property": "magnetocrystalline anisotropy and orbital moments", "method": {"name": "r²SCAN with spin–orbit coupling, by second variation with a local stand-in for r²SCAN's exchange–correlation kernel in the spins' response", "program": "dft", "known_error": "On insulators with first-row d³ or high-spin d⁵ ions in our tests, it missed the measured anisotropy by up to 0.35 meV per magnetic atom."}, "notes": ["These values belong to the calculated collinear order, which may well not be the real one, and another order would have others.", "The finest k-mesh has 864 points, with 185 empty bands and a smearing of 0.1 eV.", "The remaining notes are on the crystal's structure and ground state.", "By the formula's charges, its anions' p bands have holes, which r²SCAN tends to spread too far. A real crystal would probably trap those, on single anions or between two, and so have a wider gap.", "r²SCAN can choose the wrong magnetic order, or give one to a crystal that really has none."], "caution": "Some of these results are doubtful; see the notes after them.", "structure": {"cell": {"a": 8.781}, "sites": [["Ba", "4a", 0, 0, 0], ["Al", "4b", 0.5, 0.5, 0.5], ["F", "24e", 0.2957, 0, 0]], "relaxed_in": "r²SCAN", "starting_structure": "a calculated one from the Alexandria database"}, "values": {"anisotropy_constant_MJ_per_m3": null}, "ground_state": {"method": "r²SCAN", "program": "dft", "energy_above_hull_meV_per_atom": 193, "magnetic_order": "antiferromagnetic", "kind_of_order_is_decided_in_this_method": false}, "notes_on_the_results": {"notes": ["None of the figures below is given as a value, since r²SCAN loses the gap that the crystal has in its ground state.", "Spin–orbit coupling is added to the collinear state by second variation. In r²SCAN the spin moments within atomic spheres are F ±0.16 μB.", "The easy axis comes out as [1 1 −1]. Spins at right angles to it, along [1 −1 0], cost 0.0010 meV per magnetic atom more, so K = 0.006 MJ/m³, to within about 0.054 from the k-points and their smearing. The order has less symmetry than the crystal, and this is for the domain whose spins are reversed by the shortest step along [110] and kept by that along [011].", "Orbital moments within atomic spheres, in second variation, with the spins along [1 1 −1] and then along [1 −1 0], and positive where parallel to the atom's spin: F 0.009 and 0.009 μB.", "In the calculated order, spins are parallel out to 3.59 Å, and opposed in half of the F–F pairs at 3.67 Å and in half at 4.46 Å. The real crystal's pattern can be another.", "The remaining notes are on the crystal's structure and ground state.", "Another structure of this formula, one from Alexandria in space group R-3m, lies 111 meV per atom below the crystal.", "The magnetic order is undecided, since the lowest states are too close to rank with confidence."]}, "run_times": {"this_property": ["r²SCAN single point with force-theorem magnetic anisotropy, 2 runs (16 atoms, 108 k-points, spin-polarised): 39 s and 2.1 min (864-point k-mesh for the non-self-consistent bands) on 16 vCPUs (Intel Xeon).", "pymatgen, Ewald sums of magnetic dipoles: 2 s on 4 vCPUs (AMD EPYC).", "Together these used 45 vCPU-minutes."]}}